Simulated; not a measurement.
{"formula": "NaCrHfO4", "space_group": "Imma", "property": "orbital make-up of the electronic states", "method": {"name": "r²SCAN+U (U = 1 eV on Cr), with Löwdin's projections of the states", "program": "our DFT code", "known_error": "In our tests on eleven compounds of Cr to Ni, VASP's U, which acts on other orbitals than our DFT code's, gave the d states 1 to 9 points more of the valence edge, in one made the lowest empty state another band's, and moved the d states' centre up by up to 0.4 eV and the anion's p down by up to 0.6 in the five where those were compared, while another choice of orbitals often changes a share by 10 to 60% of itself."}, "notes": ["Our DFT code projects the states on free atoms' orbitals, made orthogonal by Löwdin's method, and our own script averages over energy, so counts and shares are approximate.", "A shell's centre is the mean energy of the middle 80% of its filled states, over all its element's atoms, and its marks are the means around their 10% and 90% points. Its count includes its share of the bonds, so a formally empty shell has one too.", "What a shell has below the lowest energy that is counted, as in the 2s bands of N, O and F, is left out, so its count can be short.", "Energies are from the valence-band top, and states are counted down to −12 eV. A shell may have gaps between its marks, so its centre is a mean and needn't be a level. Weight in a distant band can pull a mark far out, and the centre too.", "The U lowers the filled states of the shell that it acts on and raises the empty ones, so these figures depend on its size.", "The shares of the highest filled and the lowest empty state are means over any states that are degenerate with them. Those within 0.3 eV can differ, since a flatter band nearby can outweigh that state.", "The rest of the states lies in shells that aren't named, such as most elements' outer s, or in no orbital, as between the atoms. Most metals' empty p shells aren't projected on, so their neighbours' counts and shares take in part of that weight.", "These states are calculated without spin–orbit coupling, which would split Hf 5d.", "The remaining notes are on the crystal's structure and ground state.", "In our tests on oxides, the gap in r²SCAN with a U missed measured ones by 0.5 eV on average, and was about as often too wide as too narrow.", "r²SCAN+U can choose the wrong magnetic order, or give one to a crystal that really has none."], "structure": {"cell": {"a": 6.148, "b": 6.429, "c": 8.744}, "sites": [["Na", "4e", 0, 0.25, 0.6313], ["Cr", "4c", 0.25, 0.25, 0.25], ["Hf", "4a", 0, 0, 0], ["O", "8h", 0, 0.0447, 0.236], ["O", "8i", 0.2179, 0.25, 0.0165]], "relaxed_in": "r²SCAN+U (U = 1 eV on Cr)", "starting_structure": "a calculated one from the Alexandria database"}, "values": {"filled_shells": {"Cr 3d": {"electrons_per_atom": 4.1, "centre_eV": -2.06, "lower_mark_eV": -4.7, "upper_mark_eV": -0.2}, "Hf 5d": {"electrons_per_atom": 1.7, "centre_eV": -4.12, "lower_mark_eV": -5.1, "upper_mark_eV": -2.4}, "O 2p": {"electrons_per_atom": 5.0, "centre_eV": -3.07, "lower_mark_eV": -4.8, "upper_mark_eV": -1.3}}, "shares_within_0.3_eV_of_the_valence_band_top_percent": {"Cr 3d": 56, "O 2p": 38, "Hf 5d": 1, "the rest": 4}, "shares_within_0.3_eV_of_the_conduction_band_bottom_percent": {"Cr 3d": 60, "Hf 5d": 18, "O 2p": 14, "the rest": 8}, "shares_of_the_highest_filled_state_percent": {"Cr 3d": 52, "O 2p": 42, "Hf 5d": 2, "the rest": 4}, "shares_of_the_lowest_empty_state_percent": {"Cr 3d": 56, "Hf 5d": 21, "O 2p": 13, "the rest": 11}}, "ground_state": {"method": "r²SCAN+U", "program": "our DFT code", "energy_above_hull_meV_per_atom": 102, "magnetic_order": "antiferromagnetic"}, "run_times": {"this_property": ["Our DFT code, r²SCAN+U single point with density of states (28 atoms, 48 k-points, 567-point k-mesh for the density of states, spin-polarised): 3.7 min on 16 vCPUs (Intel Xeon)."]}}